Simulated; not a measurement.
{"property": "core-level binding energies and their shifts (XPS)", "surface": "bare monoclinic HfO₂(001)", "species": "BCl3 (boron trichloride), adsorbed whole. Its B is bonded to 1 O of the surface; 2 of its Cl are each bonded to 2 Hf of the surface. Within the slab 1 Hf–O bond opened and 1 Hf–O bond formed.", "structure_from": "r²SCAN+rVV10 in our DFT code relaxed it, after a search with a learned potential. It's the lowest structure found in which the adsorbate stays whole, but the search also met a lower product of a reaction. In that functional it lies at -3.03 eV from the clean slab and the free adsorbate.", "series": ["Core levels after adsorption of chlorinating gases on bare monoclinic HfO₂(001), changing the gas", "Core levels after adsorption of BCl3 on bare HfO₂, changing its form and face", "Core levels after adsorption of BCl3 on monoclinic HfO₂(001), changing how the surface is ended"], "slab": "The slab was cut from the bulk crystal, with 4 trilayers, of which the lowest is held. Its back is bare and relaxed. Here its cell has 64 O, 32 Hf, B and 3 Cl in all, on 1.06 nm², which makes 0.95 of the added species per nm². The clean face is metastable, as a rearranged form of a slab of 96 atoms lies about 0.4 eV lower in r²SCAN+rVV10.", "definition": "A binding energy is the energy that takes one electron out of that atom's core shell, with the other electrons relaxed and the nuclei held, as in the main line of an X-ray photoelectron spectrum (XPS). It counts from the clean face's vacuum level, with the substrate's own lines held where they are on the clean face, as spectra are aligned in practice. A measured spectrum counts from the sample's Fermi level, and so lies several eV lower, so it's the distances between the lines here, the substrate's included, that compare with one. A shift is this line less the other, so that a positive one is a higher binding energy. Its initial-state part is the change in the depth of the shell's Kohn–Sham level without a hole, and its final-state part is the rest, which is negative where the hole is better screened. Satellites, multiplets and vibrations are left out.", "method": "Plane-wave PAW DFT in VASP 6.6.1, in r²SCAN, HSE06 and PBEsol, all on that one structure, with a cutoff of 450 eV, real-space projectors, Gaussian smearing of 0.05 eV, the Γ point, and the Coulomb kernel cut off across the vacuum. The PAW files are O, Hf_sv_GW, B and Cl_GW. Each energy is the difference of two self-consistent total energies, with and without the hole (ΔSCF). The hole is spherical and has no spin, and the rest of the core is frozen. The runs have no spin. The electron leaves the slab. Our own classical correction turns the thin slab, with a hole in every cell, into a thick solid with one hole. It treats the hole as a charge in a layered dielectric (after Komsa and Pasquarello, Phys. Rev. Lett. 110, 095505, 2013), whose permittivity is the slab's own answer to a field in r²SCAN. With a hole the bands' fillings are held, with few or no empty bands, so VASP's warnings of too few bands and of their order are expected. The energy is minimised until a step gains under 3 meV, or for at most 16 steps (twice, if those still gain over 30), in PBEsol from the ground state's orbitals, and then in each other functional from the last one's. That aims at the state which grows out of the ground state, though where the hole pulls an empty level down, electrons can drift into it. Charges are Bader's, from critic2, and count the hole's own. They're only a rough guide to a shift, since a hole makes its atom's basin swell, and the border between two atoms of one element moves easily. So a species' gain of Bader electrons overstates what the hole draws from the slab, most of all where its atom is bonded to the surface. A bond here is a distance within about 0.4 Å of the sum of two covalent radii.", "scale": "The calculation gives only differences, so each functional is made to match one measured line of each element, which no shift depends on: B 1s at 199.98 eV in BCl3 gas (as given by Beach, 1985); Cl 2p3/2 at 207.39 eV in HCl gas (as given by Beach, 1985); Hf 4f7/2 at 14.2 eV from the Fermi level in hafnium (as given by the X-Ray Data Booklet), with HSE06 made to match r²SCAN on HfCl4 gas instead; O 1s at 539.9 eV in H2O gas (as given by Ozaki et al., 2016). ", "known_errors": "Our lab check was on OH, water and small molecules on oxides, half of them on TiO₂. r²SCAN missed 14 measured shifts between two lines of one element in one sample by 0.30 eV on average, or 11% of their mean size (HSE06 by 0.31 eV and PBEsol by 0.29 eV), and by 1.1 at most, and had the right sign in 14 of the 14 of 0.2 eV or more. It missed 4 distances between lines of unlike elements by 0.34 eV on average, or 0.16% (HSE06 by 0.26 eV and PBEsol by 0.53 eV), and by 0.5 at most. That met our own marks. It had no case like this one, with such a species on this sort of substrate, so these values' errors may be larger. A transition metal's own line in a compound is less sure: r²SCAN missed 6 measured shifts of Ti, Cr, Fe and Co between gases by 0.45 eV on average, or 18% (HSE06 by 0.30 eV). The scale of Hf is set in a metallic crystal, and carries over to other materials less well. On such scales r²SCAN's binding energies of gases were off from measurements by -0.1 to +0.1 eV for Sn, -1.2 to -0.3 eV for Ti, -1.1 to -0.3 eV for Cr, +0.3 to +0.4 eV for Fe and +0.2 to +0.9 eV for Co (at most 0.3%), and no other element was tested. A distance between such a line and another element's has that error too, and shifts between like compounds should be surer. On the molecules by which we chose the PAW files, r²SCAN's shifts differed on average from those of all-electron PySCF, whose whole core relaxes, by 0.10 eV for B (3%; 5 molecules; 0.12 eV in the final-state part alone), 0.09 eV for Cl (3%; 7 molecules; 0.03 eV in the final-state part alone), 0.04 eV for Hf (2%; 3 molecules; 0.25 eV in the final-state part alone) and 0.03 eV for O (2%; 8 molecules; 0.05 eV in the final-state part alone). In tests on a few insulators and semiconductors, a line moved by 0.03 eV on average and 0.16 at most with the holes twice as far apart, at the same coverage (21 holes, in PBEsol); by 0.03 eV on average and 0.10 at most with a thicker slab (9 holes, in PBEsol); by 0.01 eV on average and 0.08 at most with a finer k-mesh (15 holes, in PBEsol); by 0.03 eV on average and 0.13 at most with a cutoff of 600 eV and exact projectors (9 holes, in r²SCAN). Between our thin slabs of one compound, the distance of the substrate's own lines from each other varies by up to about 0.4 eV (0.7 in SrTiO₃). No shift of a surface species from a free molecule was checked against measurements, and such a one also has the error of the face's vacuum level. The lines are for this coverage, and include the field of the species in the other cells. In three PBEsol tests outside metals, a quarter of the coverage moved a line by 0.14 to 0.37 eV, or 14 to 27% of the species' change to the vacuum level. A line also depends on its structure: bonds 0.02 Å shorter moved one molecule's Hf 4f by 0.22 eV.", "substrate": {"about": "Its own lines are of a hole on one atom near the clean slab's middle, which is only 5 Å under its outermost atoms, moved by their initial-state shifts to the mean of that element's atoms there.", "binding_energy_eV": {"Hf 4f7/2": {"r²SCAN": 22.11, "HSE06": 22.1, "PBEsol": 21.76}, "O 1s": {"r²SCAN": 536.05, "HSE06": 536.04, "PBEsol": 536.18}}, "standard_deviation_of_those_atoms'_levels_in_r²SCAN_eV": {"Hf": 0.02, "O": 0.19}, "electronic_permittivity_in_the_slab's_middle_in_r²SCAN": 4.2, "change_of_the_vacuum_level_from_the_clean_face's_in_r²SCAN_eV": 0.37}, "lines": [{"line": "B 1s", "atom": "B1", "which_is": "B in BCl3, bonded to 3 Cl, and to O of the surface", "atoms_like_it_with_itself": 1, "bond_lengths_ang": {"Cl": [1.78, 1.97, 2.03], "surface O": [1.38]}, "height_over_the_clean_face's_outermost_heavy_atom_ang": 1.1, "binding_energy_eV": {"r²SCAN": 198.66, "HSE06": 198.66, "PBEsol": 198.62}, "shifts": [{"from": "free BCl3's B bonded to 3 Cl", "eV": {"r²SCAN": -1.32, "HSE06": -1.32, "PBEsol": -1.36}, "initial-state_part_in_r²SCAN_eV": 0.07, "final-state_part_in_r²SCAN_eV": -1.39}], "in_r²SCAN": {"bader_charge_without_and_with_the_hole_e": [2.12, 1.08], "species'_gain_of_bader_electrons_with_the_hole": 0.52, "correction_for_the_hole's_images_already_included_eV": 3.23}}, {"line": "Cl 2p3/2", "atom": "Cl2", "which_is": "Cl in BCl3, bonded to B, and to 2 Hf of the surface", "atoms_like_it_with_itself": 2, "bond_lengths_ang": {"B": [1.97], "surface Hf": [2.72, 3.09]}, "height_over_the_clean_face's_outermost_heavy_atom_ang": 1.2, "binding_energy_eV": {"r²SCAN": 205.21, "HSE06": 205.23, "PBEsol": 205.21}, "shifts": [{"from": "free BCl3's Cl bonded to B", "eV": {"r²SCAN": -1.67, "HSE06": -1.66, "PBEsol": -1.65}, "initial-state_part_in_r²SCAN_eV": 0.1, "final-state_part_in_r²SCAN_eV": -1.77}], "in_r²SCAN": {"bader_charge_without_and_with_the_hole_e": [-0.67, 0.01], "species'_gain_of_bader_electrons_with_the_hole": 0.22, "range_of_the_like_atoms'_initial-state_shifts_from_this_one_eV": [0.0, 0.24], "correction_for_the_hole's_images_already_included_eV": 3.2}}, {"line": "Cl 2p3/2", "atom": "Cl3", "which_is": "Cl in BCl3, bonded to B", "atoms_like_it_with_itself": 1, "bond_lengths_ang": {"B": [1.78]}, "height_over_the_clean_face's_outermost_heavy_atom_ang": 2.7, "binding_energy_eV": {"r²SCAN": 204.96, "HSE06": 204.96, "PBEsol": 204.95}, "shifts": [{"from": "free BCl3's Cl bonded to B", "eV": {"r²SCAN": -1.92, "HSE06": -1.93, "PBEsol": -1.92}, "initial-state_part_in_r²SCAN_eV": -0.74, "final-state_part_in_r²SCAN_eV": -1.18}], "in_r²SCAN": {"bader_charge_without_and_with_the_hole_e": [-0.7, 0.06], "species'_gain_of_bader_electrons_with_the_hole": 0.17, "correction_for_the_hole's_images_already_included_eV": 3.45}}, {"line": "Hf 4f7/2", "atom": "Hf4", "which_is": "surface Hf bonded to 4 O, and to 2 Cl of the species", "atoms_like_it_with_itself": 1, "bond_lengths_ang": {"O": [1.9, 1.96, 2.07, 2.18], "species Cl": [2.72, 2.79]}, "height_over_the_clean_face's_outermost_heavy_atom_ang": -0.8, "binding_energy_eV": {"r²SCAN": 22.43, "HSE06": 22.43, "PBEsol": 22.06}, "shifts": [{"from": "the substrate's own line", "eV": {"r²SCAN": 0.32, "HSE06": 0.33, "PBEsol": 0.31}, "initial-state_part_in_r²SCAN_eV": 0.19, "final-state_part_in_r²SCAN_eV": 0.13}], "in_r²SCAN": {"bader_charge_without_and_with_the_hole_e": [2.52, 2.63], "correction_for_the_hole's_images_already_included_eV": 2.95}}, {"line": "O 1s", "atom": "O5", "which_is": "surface O bonded to 2 Hf, and to B of the species", "atoms_like_it_with_itself": 1, "bond_lengths_ang": {"Hf": [2.15, 2.22], "species B": [1.38]}, "height_over_the_clean_face's_outermost_heavy_atom_ang": 0.0, "binding_energy_eV": {"r²SCAN": 537.24, "HSE06": 537.23, "PBEsol": 537.28}, "shifts": [{"from": "the substrate's own line", "eV": {"r²SCAN": 1.2, "HSE06": 1.19, "PBEsol": 1.1}, "initial-state_part_in_r²SCAN_eV": 0.54, "final-state_part_in_r²SCAN_eV": 0.66}], "in_r²SCAN": {"bader_charge_without_and_with_the_hole_e": [-1.51, -0.9], "correction_for_the_hole's_images_already_included_eV": 3.07}}, {"line": "Hf 4f7/2", "atom": "Hf6", "which_is": "surface Hf bonded to 6 O, and to Cl of the species", "atoms_like_it_with_itself": 1, "bond_lengths_ang": {"O": [1.99, 2.0, 2.04, 2.16, 2.21, 2.55], "species Cl": [3.09]}, "height_over_the_clean_face's_outermost_heavy_atom_ang": -1.1, "binding_energy_eV": {"r²SCAN": 21.85, "HSE06": 21.84, "PBEsol": 21.51}, "shifts": [{"from": "the substrate's own line", "eV": {"r²SCAN": -0.26, "HSE06": -0.26, "PBEsol": -0.25}, "initial-state_part_in_r²SCAN_eV": -0.41, "final-state_part_in_r²SCAN_eV": 0.15}], "in_r²SCAN": {"bader_charge_without_and_with_the_hole_e": [2.59, 2.72], "correction_for_the_hole's_images_already_included_eV": 2.91}}, {"line": "Hf 4f7/2", "atom": "Hf7", "which_is": "surface Hf bonded to 6 O, and to Cl of the species", "atoms_like_it_with_itself": 1, "bond_lengths_ang": {"O": [1.98, 2.04, 2.12, 2.15, 2.16, 2.24], "species Cl": [3.07]}, "height_over_the_clean_face's_outermost_heavy_atom_ang": -1.2, "binding_energy_eV": {"r²SCAN": 22.4, "HSE06": 22.4, "PBEsol": 22.03}, "shifts": [{"from": "the substrate's own line", "eV": {"r²SCAN": 0.29, "HSE06": 0.3, "PBEsol": 0.27}, "initial-state_part_in_r²SCAN_eV": 0.16, "final-state_part_in_r²SCAN_eV": 0.13}], "in_r²SCAN": {"bader_charge_without_and_with_the_hole_e": [2.63, 2.77], "correction_for_the_hole's_images_already_included_eV": 2.9}}, {"line": "Hf 4f7/2", "atom": "Hf8", "which_is": "surface Hf bonded to 6 O", "atoms_like_it_with_itself": 1, "bond_lengths_ang": {"O": [2.01, 2.03, 2.09, 2.15, 2.22, 2.25]}, "height_over_the_clean_face's_outermost_heavy_atom_ang": -0.9, "binding_energy_eV": {"r²SCAN": 22.09, "HSE06": 22.09, "PBEsol": 21.74}, "shifts": [{"from": "the substrate's own line", "eV": {"r²SCAN": -0.02, "HSE06": -0.01, "PBEsol": -0.01}, "initial-state_part_in_r²SCAN_eV": -0.16, "final-state_part_in_r²SCAN_eV": 0.14}], "in_r²SCAN": {"bader_charge_without_and_with_the_hole_e": [2.64, 2.78], "correction_for_the_hole's_images_already_included_eV": 2.91}}], "agreement_of_the_functionals": {"shifts_whose_sign_they_agree_on": 7, "shifts_whose_sign_they_disagree_on": 0, "other_shifts_within_0.1_eV_of_zero_in_one_or_more": 1, "their_mean_span": "0.03 eV, or 3% of the shifts' mean size"}, "clean_face's_top_atoms'_binding_energies_in_r²SCAN_eV": ["O bonded to 2 Hf, 0.3 Å deep: 535.15", "Hf bonded to 5 O, 0.9 Å deep: 22.14", "Hf bonded to 6 O, 1.1 Å deep: 21.97", "O bonded to 3 Hf, 1.7 Å deep: 536.33", "O bonded to 4 Hf, 2.0 Å deep: 536.36", "O bonded to 4 Hf, 2.6 Å deep: 536.13"], "structure": {"about": "In Å, with z along the outward normal. The atoms with lines are numbered, and the rest of the species and the slab's nearest atoms follow.", "cell_ang": [[10.179, 0.0, 0.0], [0.0, 10.368, 0.0], [0.0, 0.0, 23.0]], "atoms": ["B1 0.00 0.00 0.00", "Cl2 -0.95 1.72 0.10", "Cl3 0.62 -0.42 1.61", "Hf4 -2.63 1.07 -1.94", "O5 0.81 -0.23 -1.10", "Hf6 0.23 3.42 -2.20", "Hf7 0.59 -1.98 -2.32", "Hf8 2.55 0.83 -1.98", "Cl -1.66 -1.08 -0.45", "O -3.86 2.25 -1.09", "O -1.22 2.12 -2.80", "O 1.53 -3.26 -1.14", "O -0.97 4.79 -1.39", "O 1.61 2.41 -1.18", "O 3.86 2.13 -2.82", "O -1.11 -3.02 -2.76", "O -3.28 -0.56 -3.04", "O 4.15 -0.40 -1.45", "O 1.99 -0.75 -3.32", "O 1.52 -3.29 -3.75", "O 1.79 4.51 -3.20", "O -3.60 1.92 -3.69", "O -0.54 4.23 -4.11", "O -0.49 -0.88 -3.94", "O 1.48 1.80 -3.70", "O -3.74 -3.11 -1.17", "Hf 2.77 -4.44 -2.09", "Hf -4.92 3.46 -2.29", "Hf -2.07 2.98 -4.62", "Hf 2.97 2.95 -4.59", "Hf 3.05 -2.17 -4.66", "Hf -2.00 -2.15 -4.56", "Hf 0.74 0.35 -4.95"]}, "run_times": ["the ground state of a slab in VASP, in PBEsol and then r²SCAN and then HSE06, with its answer to a field (100 atoms): 1,837 s on 16 vCPUs (Intel Xeon).", "a core hole of a slab in VASP, in PBEsol and then r²SCAN and then HSE06, 8 runs (100 atoms): 1,068 to 1,527 s each on 16 vCPUs (AMD EPYC, Intel Xeon)."]}